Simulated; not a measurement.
{"formula": "NbIrSe4", "space_group": "Pmn2_1", "property": "Mössbauer parameters", "of": {"nucleus": "193Ir"}, "method": {"name": "r²SCAN+rVV10", "program": "dft", "known_error": "These runs use's own PAW data, which differ from the ground state's."}, "notes": ["Spin–orbit coupling is left out, which can move the gradients at and beside Ir. In our tests it moved some heavy elements' by next to nothing, and Bi's in Bi₂Se₃ by over half.", "The remaining notes are on the crystal's structure and ground state.", "The ground state's band edges weren't searched for again with spin–orbit coupling, so its gap with that may be too wide. The ground state's two gaps alone don't show whether spin–orbit coupling has inverted the bands."], "caution": "The crystal's structure or ground state is in some doubt; see the notes after the results.", "structure": {"cell": {"a": 3.604, "b": 11.713, "c": 12.421}, "sites": [["Ir", "2a", 0, 0.0339, 0], ["Ir", "2a", 0, 0.2488, 0.4941], ["Nb", "2a", 0, 0.551, 1.003], ["Nb", "2a", 0, 0.7647, 0.4936], ["Se", "2a", 0, 0.0619, 0.3939], ["Se", "2a", 0, 0.1824, 0.8548], ["Se", "2a", 0, 0.3468, 0.1094], ["Se", "2a", 0, 0.3952, 0.6417], ["Se", "2a", 0, 0.5607, 0.3888], ["Se", "2a", 0, 0.6966, 0.8603], ["Se", "2a", 0, 0.8472, 0.0996], ["Se", "2a", 0, 0.9131, 0.634]], "relaxed_in": "r²SCAN+rVV10", "starting_structure": "a guess, made by putting other elements into another crystal's structure, and relaxing or resizing it with learned potentials"}, "values": {"sites": {"Ir1": {"isomer_shift_mm_per_s": -0.48, "quadrupole_splitting_mm_per_s": 1.56, "Vzz_1e21_V_per_m2": 9.85, "asymmetry": 0.43, "Vzz_axis": "at 73° to its shortest bond (to Se)"}, "Ir2": {"isomer_shift_mm_per_s": -0.47, "quadrupole_splitting_mm_per_s": 1.77, "Vzz_1e21_V_per_m2": 11.1, "asymmetry": 0.44, "Vzz_axis": "at 75° to its shortest bond (to Se)"}}, "mean_isomer_shift_mm_per_s": -0.48}, "ground_state": {"method": "r²SCAN+rVV10", "program": "dft", "energy_above_hull_meV_per_atom": 0, "magnetic_order": "none"}, "notes_on_the_results": {"notes": ["The parameters are for atoms at rest. Velocities are for the γ ray of 73 keV. The splitting has the sign of eQVzz, for the ground level's tabulated quadrupole moment Q of +751 mb (Stone, IAEA, INDC(NDS)-0833, 2021). A site's number counts its element's sites in the structure's order.", "By Löwdin's projections in the DFT code, Ir1's d orbitals hold 7.84 electrons, and dxy + dx²−y² − (dxz + dyz)/2 − dz² is +0.12, with z along the axis of Vzz; Ir2's d orbitals hold 7.84 electrons, and dxy + dx²−y² − (dxz + dyz)/2 − dz² is +0.13, with z along the axis of Vzz. These counts move charge from anions to cations, so they compare only between sites with like neighbours, and to about 0.03 electron. A positive imbalance makes Vzz more positive, but uneven p orbitals, which aren't counted, often outweigh it.", "The isomer shift is against Ir metal, from the density at the nucleus by a straight line that is fitted to the measured shifts of 7 sites. So few sites make the known error itself unsure, and five of them are complex ions, which we calculated in salts of our own choice.", "The remaining notes are on the crystal's structure and ground state.", "In r²SCAN+rVV10, a gap as narrow as this crystal's is often half the real one, or less."]}, "run_times": {"this_property": ["r²SCAN+rVV10 single point with electric field gradients (24 atoms, 90 k-points): 2.6 min on 4 vCPUs (Intel Xeon).", "r²SCAN+rVV10 single point (24 atoms, 90 k-points): 56 s on 16 vCPUs (AMD EPYC).", "Together these used 25 vCPU-minutes."]}}